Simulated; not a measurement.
{"material": "amorphous SiO₂/largely crystalline HfO₂ with an oxide layer of 50% Al and 50% Ga", "family": "dipole layers between amorphous silica and largely crystalline hafnia", "design": {"dopant": "Ga", "codopant": "Al", "share": 50}, "added_cations_1e14_per_cm2": {"Al": 3.63, "Ga": 3.63}, "method": "Learned potentials made this structure. NEP89 quenched the two films, and PET-MAD relaxed them, and then, with every mass set to 25 u, melted the middle of the stack at 5000 K, held it at 3200 K for 4.5 ps, cooled it to 1400 K in 9 ps and then to 100 K, and relaxed it. r²SCAN at 500 eV (PAW, Γ point, dipole correction) then relaxed it for up to 12 steps, towards 0.12 eV/Å. Atoms tagged 0 stayed where the potentials put them, and those tagged 2 moved as one body. The undoped stacks' and crystalline oxides' values were calculated beforehand in the DFT code, with the same PAW files. A threshold shift is the vacuum step of a blank, which is the same stack with a layer of HfO₂, less this stack's.", "check_against_measurements": "This method missed its check: for six elements, differences between mean shifts were 0.32 V off, where 0.25 was allowed and predicting no change gives 0.44. That supports a large change's direction, and not its size. The other quantities are unchecked. Measured with Al alone, in other stacks: +40 mV for each 10¹⁴/cm² (Suarez-Segovia et al., IEEE Electron Device Letters), and +0.12 V for 0.56 nm of its oxide (Zheng et al., IEEE Transactions on Electron Devices, 2022). No measured shift was compared for Ga.", "limits": "There is no silicon channel, gate metal or fixed charge, and the layer was put at the interface by hand. The potentials have no explicit long-range electrostatics. PET-MAD's energies favour large dipoles more than r²SCAN's do, so it probably exaggerates differences between layers. The slab's free faces can set its gap. The melt's height is fixed by an assumed volume for each oxide, which the added thickness mostly repeats.", "note": "This is one small glass. Its step scatters from glass to glass by 0.6 to 1.2 V, depending on the layer, so only the mean of many is a prediction. A state's shares are as the DFT code divides it among the atoms, and another division would give other shares.", "zero_of_the_shifts": "The blank only adds HfO₂ to HfO₂, which should shift nothing, yet its vacuum step lies 0.26 ± 0.05 V from that of the stack with no layer, for an unknown cause. So the zero of these shifts is unsure by about that much, and those from the blank were mostly more negative than the measured ones.", "threshold_shift_of_all_cells_V": {"mean": 0.173, "standard_error": 0.076, "cells": 128, "mean_from_the_stack_with_no_layer": 0.437}, "r2SCAN": {"vacuum_step_hafnia_less_silica_eV": -1.789, "slab_gap_eV": 4.25, "highest_filled_state_shares": {"O": 0.96, "Si": 0.03, "Hf": 0.0, "Al": 0.0, "Ga": 0.0}, "lowest_empty_state_shares": {"O": 0.45, "Si": 0.01, "Hf": 0.47, "Al": 0.01, "Ga": 0.06}, "threshold_shift_V": -0.052, "largest_force_left_eV_per_angstrom": 0.101, "dopants": {"Al": {"effective_coordination_number": 4.53, "oxygen_bond_angstrom": 1.833, "share_of_its_oxygens_on_Si": 0.28, "share_of_its_oxygens_on_Hf": 0.67}, "Ga": {"effective_coordination_number": 4.21, "oxygen_bond_angstrom": 1.875, "share_of_its_oxygens_on_Si": 0.38, "share_of_its_oxygens_on_Hf": 0.46}}, "Si_O_Si_bridges": 42, "oxygens_on_one_Si": 12, "O_O_bonds": 0}, "structure_from_the_learned_potentials": {"cell_angstrom": [10.5, 10.5, 29.0], "elements": "O Si O Si O O Si Si O Si O Si O O O O Si O O O O Si Si O O O Si O O O O O Si O O O O Si O O O O Si O O Si Si Si O O O Si O O Si O O O O O O Si Si O O O O O Si Si Si Si O Hf O O Hf O O O Hf Hf O O O Hf O Hf O Hf O O Hf O O O O Hf O O O O O Hf Hf O O Hf Hf O O Hf Hf O Hf O O Hf O O O O O O O O Hf O Hf O Hf O O O O O O Hf O O O Hf Hf Hf O O O O Al O O O Al Ga O Ga O Ga Al Al O O O Ga", "tags": "00111000011111000101011110011001010101110110101111110011011000000000001111222222211212111121222212111111212122222222212111122221112212121111211111111111111111111111", "positions_angstrom": [[10.264, 2.8, 5.631], [2.263, 7.018, 7.175], [5.116, 2.485, 13.697], [7.16, 9.962, 11.988], [9.376, 8.215, 18.072], [3.798, 2.827, 8.42], [10.419, 5.594, 7.671], [8.931, 3.667, 6.14], [3.517, 6.931, 6.172], [7.456, 8.701, 14.581], [5.114, 2.223, 10.275], [3.807, 3.222, 9.938], [7.015, 5.786, 12.579], [4.038, 7.48, 10.865], [2.628, 7.058, 8.756], [5.298, 7.05, 7.996], [6.586, 6.3, 8.588], [8.382, 0.485, 11.704], [7.691, 7.498, 8.653], [8.907, 6.627, 10.944], [1.378, 5.684, 6.992], [9.243, 2.709, 14.374], [2.93, 7.866, 11.999], [9.18, 2.424, 10.109], [1.022, 0.393, 11.024], [4.754, 1.205, 6.479], [3.985, 2.627, 6.816], [5.915, 10.482, 11.151], [3.045, 1.117, 12.632], [5.816, 10.239, 8.449], [1.142, 0.468, 6.261], [3.68, 7.109, 15.318], [9.658, 3.0, 8.701], [3.59, 8.943, 13.04], [2.437, 2.69, 6.267], [3.579, 4.826, 10.06], [10.167, 6.987, 8.447], [7.898, 7.054, 12.192], [2.495, 2.597, 10.647], [6.918, 9.901, 13.61], [7.506, 3.908, 5.353], [1.644, 8.44, 11.127], [5.129, 0.572, 9.908], [3.308, 9.922, 7.571], [2.236, 5.107, 15.394], [5.055, 7.336, 6.409], [0.768, 9.488, 10.213], [9.105, 7.524, 9.574], [5.738, 5.898, 9.899], [7.28, 2.938, 11.877], [9.732, 8.928, 10.103], [3.558, 2.257, 13.636], [1.452, 8.335, 6.667], [1.031, 9.946, 8.668], [4.05, 6.374, 9.703], [3.545, 0.205, 10.154], [5.306, 8.948, 6.185], [2.847, 3.749, 13.418], [7.28, 8.413, 11.522], [5.923, 6.235, 5.543], [10.247, 4.506, 8.853], [1.723, 9.815, 7.246], [6.281, 4.722, 6.114], [6.855, 5.044, 7.604], [4.933, 3.802, 6.186], [8.547, 2.899, 7.522], [9.44, 5.187, 6.449], [0.447, 2.175, 8.116], [0.943, 2.064, 6.546], [4.836, 10.209, 7.144], [2.498, 1.043, 11.11], [8.617, 2.102, 11.595], [4.31, 5.754, 17.418], [0.618, 9.21, 18.308], [0.605, 6.384, 23.583], [0.6, 8.826, 23.645], [9.354, 2.438, 23.222], [2.35, 6.433, 21.625], [4.1, 6.383, 23.582], [2.352, 1.185, 21.641], [2.35, 7.679, 23.214], [3.889, 3.839, 18.28], [7.9, 3.607, 14.612], [9.351, 9.158, 21.832], [1.96, 7.653, 17.711], [5.853, 2.438, 23.222], [4.194, 0.051, 19.959], [5.888, 1.572, 19.556], [7.474, 7.788, 19.659], [2.288, 6.546, 19.546], [5.848, 6.437, 21.624], [2.797, 2.178, 17.598], [0.604, 5.02, 22.106], [2.351, 3.903, 21.825], [7.602, 8.826, 23.647], [0.602, 3.582, 23.641], [7.673, 0.028, 19.947], [9.351, 7.681, 23.215], [7.648, 2.584, 19.71], [4.018, 7.796, 19.479], [5.869, 8.171, 17.779], [0.779, 2.617, 19.569], [4.033, 2.573, 19.851], [9.34, 6.765, 19.551], [4.102, 10.272, 22.123], [9.232, 0.224, 17.879], [9.354, 6.433, 21.628], [6.486, 4.0, 13.341], [7.603, 10.274, 22.125], [5.853, 3.908, 21.827], [7.603, 1.14, 23.6], [2.352, 2.435, 23.223], [0.602, 10.272, 22.123], [9.355, 3.904, 21.823], [7.605, 5.02, 22.104], [0.605, 1.138, 23.599], [4.1, 8.824, 23.643], [9.395, 1.516, 19.485], [4.103, 1.138, 23.598], [5.812, 3.209, 18.072], [4.093, 5.24, 19.901], [5.096, 5.154, 14.529], [1.967, 4.894, 18.118], [5.853, 9.162, 21.835], [7.605, 3.582, 23.637], [5.852, 1.189, 21.641], [5.851, 7.68, 23.214], [2.421, 10.308, 18.17], [7.593, 9.296, 18.274], [0.773, 10.336, 16.325], [4.101, 5.019, 22.106], [2.351, 9.158, 21.832], [9.505, 5.39, 18.125], [9.353, 1.184, 21.642], [0.67, 7.825, 19.844], [7.6, 6.385, 23.578], [0.547, 0.057, 19.901], [2.374, 1.353, 19.548], [0.543, 5.299, 20.065], [5.938, 0.202, 18.053], [4.101, 3.581, 23.639], [7.751, 4.149, 18.238], [4.319, 9.426, 18.222], [5.79, 6.621, 19.22], [9.458, 2.998, 18.034], [3.797, 9.933, 16.121], [6.769, 5.756, 17.363], [9.045, 1.26, 14.998], [9.52, 0.091, 16.098], [2.633, 6.5, 12.801], [6.04, 7.974, 15.059], [8.385, 7.683, 13.684], [0.316, 4.161, 18.64], [2.625, 6.317, 16.669], [9.651, 2.549, 12.792], [1.621, 3.494, 14.848], [7.498, 5.276, 19.891], [4.215, 8.77, 14.717], [2.447, 0.667, 16.43], [3.375, 5.556, 14.045], [8.225, 9.305, 15.905], [10.418, 3.485, 15.161], [2.656, 1.874, 15.038], [5.541, 6.288, 15.978]]}, "structure_after_r2SCAN": {"cell_angstrom": [10.5, 10.5, 29.0], "elements": "O Si O Si O O Si Si O Si O Si O O O O Si O O O O Si Si O O O Si O O O O O Si O O O O Si O O O O Si O O Si Si Si O O O Si O O Si O O O O O O Si Si O O O O O Si Si Si Si O Hf O O Hf O O O Hf Hf O O O Hf O Hf O Hf O O Hf O O O O Hf O O O O O Hf Hf O O Hf Hf O O Hf Hf O Hf O O Hf O O O O O O O O Hf O Hf O Hf O O O O O O Hf O O O Hf Hf Hf O O O O Al O O O Al Ga O Ga O Ga Al Al O O O Ga", "tags": "00111000011111000101011110011001010101110110101111110011011000000000001111222222211212111121222212111111212122222222212111122221112212121111211111111111111111111111", "positions_angstrom": [[10.264, 2.8, 5.631], [2.263, 7.018, 7.175], [5.103, 2.443, 13.717], [7.13, 9.928, 11.923], [9.195, 8.115, 17.902], [3.798, 2.827, 8.42], [10.419, 5.594, 7.671], [8.931, 3.667, 6.14], [3.517, 6.931, 6.172], [7.328, 8.635, 14.477], [5.084, 2.212, 10.282], [3.785, 3.217, 9.934], [6.984, 5.741, 12.514], [4.039, 7.498, 10.819], [2.628, 7.058, 8.756], [5.298, 7.05, 7.996], [6.586, 6.3, 8.588], [8.364, 0.442, 11.66], [7.691, 7.498, 8.653], [8.917, 6.615, 10.923], [1.378, 5.684, 6.992], [9.142, 2.648, 14.352], [2.862, 7.82, 11.897], [9.178, 2.411, 10.104], [1.014, 0.36, 11.029], [4.754, 1.205, 6.479], [3.985, 2.627, 6.816], [5.875, 10.458, 11.12], [3.113, 1.055, 12.539], [5.816, 10.239, 8.449], [1.142, 0.468, 6.261], [3.558, 7.034, 15.187], [9.658, 3.0, 8.701], [3.444, 8.91, 12.956], [2.437, 2.69, 6.267], [3.575, 4.823, 10.062], [10.167, 6.987, 8.447], [7.863, 7.013, 12.134], [2.461, 2.576, 10.611], [6.838, 9.859, 13.53], [7.506, 3.908, 5.353], [1.576, 8.38, 11.044], [5.107, 0.568, 9.882], [3.308, 9.922, 7.571], [2.067, 5.055, 15.172], [5.055, 7.336, 6.409], [0.728, 9.48, 10.189], [9.099, 7.524, 9.558], [5.736, 5.886, 9.89], [7.249, 2.88, 11.859], [9.687, 8.948, 10.07], [3.556, 2.19, 13.569], [1.452, 8.335, 6.667], [1.031, 9.946, 8.668], [4.05, 6.368, 9.679], [3.523, 0.189, 10.08], [5.306, 8.948, 6.185], [2.82, 3.662, 13.292], [7.253, 8.377, 11.459], [5.923, 6.235, 5.543], [10.247, 4.506, 8.853], [1.723, 9.815, 7.246], [6.281, 4.722, 6.114], [6.855, 5.044, 7.604], [4.933, 3.802, 6.186], [8.547, 2.899, 7.522], [9.44, 5.187, 6.449], [0.447, 2.175, 8.116], [0.943, 2.064, 6.546], [4.836, 10.209, 7.144], [2.491, 1.016, 11.051], [8.593, 2.06, 11.57], [4.118, 5.652, 17.251], [0.432, 9.109, 18.135], [0.411, 6.296, 23.385], [0.406, 8.738, 23.446], [9.16, 2.35, 23.024], [2.156, 6.345, 21.426], [3.906, 6.295, 23.383], [2.158, 1.098, 21.442], [2.157, 7.591, 23.015], [3.71, 3.734, 18.098], [7.857, 3.632, 14.593], [9.157, 9.07, 21.633], [1.775, 7.564, 17.516], [5.66, 2.35, 23.024], [4.001, -0.039, 19.766], [5.694, 1.479, 19.356], [7.284, 7.691, 19.469], [2.102, 6.447, 19.349], [5.654, 6.349, 21.426], [2.614, 2.08, 17.424], [0.41, 4.932, 21.908], [2.158, 3.816, 21.627], [7.408, 8.738, 23.448], [0.408, 3.494, 23.443], [7.485, -0.057, 19.758], [9.157, 7.594, 23.017], [7.452, 2.49, 19.508], [3.822, 7.695, 19.286], [5.675, 8.068, 17.591], [0.593, 2.532, 19.37], [3.836, 2.485, 19.675], [9.15, 6.662, 19.348], [3.908, 10.184, 21.924], [9.075, 0.126, 17.722], [9.16, 6.346, 21.429], [6.45, 3.963, 13.293], [7.409, 10.186, 21.927], [5.659, 3.82, 21.629], [7.409, 1.052, 23.401], [2.158, 2.347, 23.024], [0.408, 10.184, 21.925], [9.162, 3.816, 21.625], [7.411, 4.932, 21.906], [0.411, 1.05, 23.401], [3.906, 8.736, 23.445], [9.207, 1.43, 19.304], [3.909, 1.05, 23.4], [5.614, 3.1, 17.875], [3.9, 5.142, 19.718], [4.991, 5.109, 14.382], [1.779, 4.8, 17.909], [5.659, 9.074, 21.637], [7.411, 3.495, 23.439], [5.658, 1.102, 21.442], [5.657, 7.592, 23.015], [2.225, 10.211, 17.993], [7.406, 9.198, 18.093], [0.6, 10.261, 16.13], [3.908, 4.932, 21.908], [2.157, 9.07, 21.634], [9.31, 5.292, 17.927], [9.159, 1.096, 21.443], [0.492, 7.729, 19.657], [7.406, 6.297, 23.379], [0.362, -0.034, 19.726], [2.179, 1.263, 19.36], [0.35, 5.196, 19.859], [5.751, 0.103, 17.866], [3.907, 3.493, 23.44], [7.555, 4.042, 18.04], [4.128, 9.328, 18.039], [5.603, 6.523, 19.038], [9.264, 2.897, 17.847], [3.629, 9.848, 15.975], [6.584, 5.67, 17.206], [8.782, 1.203, 14.912], [9.354, 0.019, 15.95], [2.568, 6.427, 12.644], [5.908, 7.907, 14.908], [8.317, 7.64, 13.633], [0.128, 4.065, 18.419], [2.441, 6.225, 16.483], [9.609, 2.514, 12.782], [1.538, 3.395, 14.676], [7.31, 5.174, 19.7], [4.096, 8.696, 14.596], [2.269, 0.572, 16.26], [3.28, 5.48, 13.888], [8.061, 9.23, 15.813], [10.381, 3.272, 15.179], [2.578, 1.789, 14.901], [5.373, 6.243, 15.848]]}, "run_times": ["melt and quench of 2 cells with the learned potential PET-MAD, 64 runs (164 atoms): 2,013 to 5,082 s each on 4 vCPUs (AMD EPYC, Intel Xeon).", "r²SCAN relaxation, 128 runs (164 atoms): 107 to 628 s each on 16 vCPUs (AMD EPYC, Intel Xeon).", "HSE06 single point, 4 runs (164 atoms): 346 to 918 s each on 16 vCPUs (AMD EPYC, Intel Xeon)."]}